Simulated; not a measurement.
{"formula": "Ga(NH3)F3", "space_group": "Aem2", "property": "Seebeck coefficient against doping and temperature", "of": {"carriers": "electrons"}, "method": {"name": "Boltzmann equation at a constant relaxation time, on r²SCAN's bands with spin–orbit coupling and without rVV10", "program": "The DFT code and BoltzTraP2 26.3.1", "known_error": "In our only tests with gaps over 1 eV in r²SCAN, on three oxides and TiCoSb, whose gaps reach 2.2 eV, it fell short of all 14 measured coefficients, typically by a third."}, "notes": ["BoltzTraP2 interpolated the bands from 164 k-points that symmetry leaves distinct, and misses further points near the edges by about 1 meV.", "Each mass is that of one parabolic band with as many electrons and the same conductivity or Seebeck coefficient.", "The values without an axis are for grains of all orientations side by side.", "While one sign of carrier conducts, the coefficient depends on how the relaxation time changes with energy, and not on its length. The second set of values has scattering in proportion to the density of states, which in doped crystals missed measurements by more, nearly always falling short, and sometimes had the wrong sign.", "The highest power factor is sought among the dopings of 10¹⁷ to 10²¹ per cm³ that give the coefficient the carriers' own sign, and leave the Fermi level within 0.5 eV of the gap.", "Doping only moves the Fermi level in the static crystal's bands, which is crude at 10²¹ per cm³. Phonon drag and polarons are left out, and whether the crystal can be so doped or so heated isn't calculated.", "The remaining notes are on the crystal's structure and ground state.", "The gap in r²SCAN+rVV10 is typically 20 to 30% too narrow, by our tests."], "caution": "Some of these results are doubtful; see the notes after them.", "values": {"net_doping_per_cm3": [1e+18, 1e+19, 1e+20, 1e+21], "seebeck_coefficient_microvolt_per_K": {"300 K": [-413, -221, -73, null], "600 K": [-503, -307, -130, null], "900 K": [-556, -359, -173, null]}, "seebeck_coefficient_with_scattering_by_density_of_states_microvolt_per_K": {"300 K": [-364, -178, -48, null], "600 K": [-455, -261, -94, null], "900 K": [-507, -311, -131, null]}, "seebeck_coefficient_by_axis_microvolt_per_K": {"a": {"300 K": [-413, -221, -73, null], "600 K": [-503, -307, -131, null], "900 K": [-557, -360, -174, null]}, "b": {"300 K": [-413, -221, -73, null], "600 K": [-503, -307, -131, null], "900 K": [-557, -360, -175, null]}, "c": {"300 K": [-412, -220, -72, null], "600 K": [-502, -306, -129, null], "900 K": [-554, -357, -171, null]}}, "conductivity_over_relaxation_time_1e18_per_ohm_m_s": {"300 K": [0.052, 0.52, 5.1, null], "600 K": [0.051, 0.51, 5.0, null], "900 K": [0.05, 0.5, 4.9, null]}, "conductivity_over_relaxation_time_by_axis_1e18_per_ohm_m_s": {"a": {"300 K": [0.052, 0.52, 5.1, null], "600 K": [0.051, 0.51, 5.0, null], "900 K": [0.05, 0.5, 4.9, null]}, "b": {"300 K": [0.053, 0.53, 5.2, null], "600 K": [0.052, 0.52, 5.1, null], "900 K": [0.051, 0.51, 5.1, null]}, "c": {"300 K": [0.051, 0.51, 4.9, null], "600 K": [0.049, 0.49, 4.8, null], "900 K": [0.048, 0.48, 4.7, null]}}, "fermi_level_above_the_conduction_band_bottom_eV": {"300 K": [-0.06, 0.01, 0.14, null], "600 K": [-0.17, -0.05, 0.12, null], "900 K": [-0.31, -0.12, 0.1, null]}, "conductivity_mass_in_electron_masses": {"300 K": [0.54, 0.54, 0.56, null], "600 K": [0.55, 0.55, 0.57, null], "900 K": [0.56, 0.57, 0.58, null]}, "seebeck_mass_in_electron_masses": {"300 K": [0.53, 0.53, 0.54, null], "600 K": [0.54, 0.54, 0.54, null], "900 K": [0.54, 0.54, 0.55, null]}, "highest_power_factor_over_relaxation_time_1e10_W_per_m_K2_s": {"300 K": 3.1, "600 K": 8.5, "900 K": 15}, "doping_at_that_power_factor_per_cm3": {"300 K": 4e+19, "600 K": 1e+20, "900 K": 2e+20}, "seebeck_coefficient_at_that_power_factor_microvolt_per_K": {"300 K": -129, "600 K": -130, "900 K": -134}, "gap_of_these_bands_eV": 6.39}, "structure": {"cell": {"a": 5.416, "b": 5.428, "c": 9.566}, "sites": [["Ga", "4c", 0.2514, 0.25, 0], ["N", "4c", 0.2022, 0.25, 0.2038], ["H", "4c", 0.0198, 0.25, 0.2319], ["H", "8d", 0.2813, 0.0981, 0.2481], ["F", "4a", 0, 0, 0.4765], ["F", "4b", 0.5, 0, 0.0175], ["F", "4c", 0.2951, 0.25, 0.8087]], "relaxed_in": "r²SCAN+rVV10", "starting_structure": "a measured one from the Crystallography Open Database"}, "ground_state": {"method": "r²SCAN+rVV10", "program": "dft", "energy_above_hull_meV_per_atom": 0, "magnetic_order": "none"}, "notes_on_the_results": {"notes": ["The bands have a gap of 6.39 eV, against a gap of 6.39 eV without spin–orbit coupling.", "Within 0.3 eV of their bottom, the conduction bands have minima at Γ (one valley).", "A null Seebeck coefficient at one doping is where the Fermi level would lie over 0.5 eV beyond the gap, which wasn't calculated."]}, "run_times": {"this_property": ["r²SCAN single point, 2 runs (16 atoms): 11 s (72 k-points) and 22 s (256 k-points) on 4 vCPUs (AMD EPYC).", "r²SCAN single point with band energies (16 atoms, 72 k-points, bands at 101 k-points): 8 s on 16 vCPUs (AMD EPYC).", "r²SCAN single point with band energies, 2 runs (16 atoms, 72 k-points): 11 s (bands at 14 k-points) and 11 s (bands at 17 k-points) on 4 vCPUs (AMD EPYC).", "r²SCAN+SOC single point with band energies, 3 runs (16 atoms, 72 k-points): from 15 s (bands at 58 k-points) to 27 s (bands at 119 k-points) on 16 vCPUs (Intel Xeon), summing to 58 s.", "BoltzTraP2, band interpolation and Boltzmann transport (16 atoms, 22 bands, 164 irreducible k-points): 11 s on 4 vCPUs (AMD EPYC).", "BoltzTraP2, band interpolation and search for valleys (16 atoms, 22 bands, 164 irreducible k-points): 4 s on 4 vCPUs (AMD EPYC).", "Together these used 22 vCPU-minutes."]}}